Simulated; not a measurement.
{"stack_from_the_bottom_up": "Rh(111) | about 15 Å of melt-quenched TiN | Rh(111)", "subject": "The electrical resistance and the adhesion of a thin melt-quenched film between two conductors, as at the floor of a via in a chip's wiring.", "series": ["Conductors on both sides of about 15 Å of melt-quenched TiN (what changes is the conductor)", "Films of melt-quenched TiN between two crystals of Rh(111) (what changes is the film's thickness)"], "method": {"structure": "Plane-wave PAW r²SCAN in our DFT code, at 0 K, with a smooth cutoff centred on 510 eV and no spin–orbit coupling. The slab has 222 atoms and 75 Å², with vacuum beyond it and a dipole correction. Its crystals share one plane lattice, at which each bulk was relaxed along the normal. Each lead's outer planes keep that bulk's spacing, and the upper ones move as one block. The rest was relaxed with 12 k-points in the plane and 0.2 eV of Gaussian smearing, without spin.", "search": "The film's atoms were placed at random and heated to 4750 K between frozen leads, at a chosen density, on the learned potential PET-MAD-XS. It was cooled at once or within up to 7 ps (with every mass set to 40 u), and then briefly warmed to 700 K with the leads and its thickness free. Of 45 such quenches, PET-MAD picked the lowest that kept both leads whole and were nowhere much ordered, or else the least ordered. r²SCAN relaxed 3, which can order one further, and its lowest is given. So they're small samples of a very fast quench, chosen against order, and neither the film's lowest form nor a deposited film.", "resistance": "Landauer transmission at zero bias between two semi-infinite perfect crystals, from plane-wave PAW DFT in our DFT code, in r²SCAN, PBEsol and LAK (the meta-GGA of Lebeda, Aschebrock and Kümmel), all on one structure. The junction's potential comes from a slab of 342 atoms, with about 15 Å or more of each crystal, k-points that span 38 Å or more, a Gaussian smearing of 0.1 eV and no search for lower electronic states. Each crystal's potential comes from a bulk run of its own. The plane waves fade out smoothly around 510 eV in r²SCAN, 480 eV in PBEsol and 570 eV in LAK. The conductance per area, G, is averaged over the electrons' energies at 300 K, with the atoms at rest, and is summed over 74 inequivalent k-points in r²SCAN, on a fixed mesh of 12×12. With G₁ and G₂ the perfect crystals' ballistic conductances, the specific resistance is 1/G − (1/G₁ + 1/G₂)/2, a formula that takes the arriving electrons' directions to be randomised. 1 fΩ m² is 10⁻¹⁵ Ω m².", "adhesion": "The stack is parted at the weakest rigid cut that was found, which may run through the film, along one of its faces or just inside a lead. The rigid work of separation leaves each half's atoms as they were. The potentials ranked 79 partings, and r²SCAN their best 2. The relaxed work is the same cut's, and is lowered by any energy that the quenched film frees by rearranging, so that cut or another may relax to much less. The whole film is also parted rigidly from each lead, which strips off any of its light atoms that have bonded to that lead, and can leave one with no neighbour. Each half keeps the stack's plane lattice, and for the relaxed work was shaken and relaxed by r²SCAN, with no search for reconstructions. The energies are single points with 24 k-points and 0.15 eV of smearing, extrapolated to none, each with a search for lower electronic states, which tries other magnetic orders in r²SCAN only. PBEsol and RPBE use r²SCAN's structures, scaled evenly to their own mean volume of the two leads."}, "checks_and_errors": {"resistance": "This method missed its lab check. On sharp joins of 27 pairs of elemental metals, the main method differed from the resistances measured in cold, mostly sputtered multilayers by a factor of 1.8 on average, with 16 too high, and several off by over threefold. A magnet counted by a quarter of the sum of its two spins' resistances. Without the 4 pairs that mix most in those samples the mean factor was 1.6. Where two pairs' measurements differ by over 75%, it ordered them rightly 83% of the time. Through a layer of h-BN it was many orders of magnitude under the one measurement, whose transferred sheet may not have been in clean contact. We found no usable measurement for a conducting liner, a residue or a compound's join. As a second code, SIESTA with TBtrans repeated 88 of our smaller junctions in PBEsol, on the same structures and by the same formula. Of those, 53 had a liner or residue, and 81 were drawn at random. It gave no result on 2 more. It hadn't finished 2 more. Our DFT code's whole resistance differed from SIESTA's by a median 1.9%, and by at most 17%.", "adhesion": "Works of adhesion missed our lab check, on 12 similar pairs, nearly all with Cu. Clean cells at 0 K differed from the measurements, most of which were made hot, by 99% of their size on average (10 too high).", "our_tests_of_these_stacks": "In 12 stacks without a quenched film, longer leads with refined k-points moved the resistance by under 4%, but by 9% through graphene, and in eight denser k-points moved the work by under 1%. The other samples show how much the arrangement matters. No wider repeat or slower quench was tried.", "limits": "Each sample is one small periodic patch, whose atoms are at rest. Semilocal functionals can make an oxide or a nitride conduct too well."}, "layers_in_r²SCAN": {"lower Rh": {"crystal": "fcc", "surface_cells": 12, "principal_strains_in_the_plane_percent": [0.0, 0.0], "strain_along_the_normal_percent": 0.0}, "TiN": {"atoms": {"Ti": 51, "N": 51}, "atoms_per_nm2": 135.9, "range_of_their_heights_A": 14.28}, "upper Rh": {"crystal": "fcc", "surface_cells": 12, "principal_strains_in_the_plane_percent": [0.0, 0.0], "strain_along_the_normal_percent": 0.0, "least_angle_between_its_closest_rows_and_those_of_the_crystal_below_deg": 0, "orientation": "the lower lead's"}}, "resistance": {"by_method": {"r²SCAN": {"specific_resistance_fOhm_m2": 6.47, "conductance_per_fOhm_m2": 0.1444, "perfect_crystal's_ballistic_conductance_per_fOhm_m2": 2.22, "percent_of_channels_reflected": 93.5, "change_in_the_resistance_on_every_other_k_point_percent": 0.2}, "PBEsol": {"specific_resistance_fOhm_m2": 6.01, "conductance_per_fOhm_m2": 0.1546, "perfect_crystal's_ballistic_conductance_per_fOhm_m2": 2.2, "percent_of_channels_reflected": 93.0, "change_in_the_resistance_on_every_other_k_point_percent": 0.4}, "LAK": {"specific_resistance_fOhm_m2": 6.78, "conductance_per_fOhm_m2": 0.1383, "perfect_crystal's_ballistic_conductance_per_fOhm_m2": 2.25, "percent_of_channels_reflected": 93.8, "change_in_the_resistance_on_every_other_k_point_percent": -0.1}}, "range_across_methods_as_percent_of_their_mean": 12.0, "what_it_adds_to_a_via_of_10_by_10_nm_in_r²SCAN_ohm": 64.7}, "adhesion": {"the weakest cut": {"rigid_work_of_separation_J_m2": {"r²SCAN": 3.57, "PBEsol": 3.98, "RPBE": 2.83}, "relaxed_work_of_separation_J_m2": {"r²SCAN": 3.4, "PBEsol": 3.84, "RPBE": 2.7}, "where": "The cut leaves the film whole, and tears 12 Rh from the lower lead (whose planes have 12).", "work_functions_of_the_relaxed_faces_in_r²SCAN_eV": {"lower half": 5.12, "upper half": 4.9}}, "lower Rh | TiN": {"rigid_work_of_parting_the_whole_film_from_that_lead_J_m2": {"r²SCAN": 5.43, "PBEsol": 5.63, "RPBE": 4.63}}, "TiN | upper Rh": {"rigid_work_of_parting_the_whole_film_from_that_lead_J_m2": {"r²SCAN": 4.84, "PBEsol": 5.08, "RPBE": 4.06}}}, "other_samples": [{"upper_lead's_orientation": "turned by 180° about the normal from the given form's", "r²SCAN_energy_over_the_given_form_J_m2": 1.029, "r²SCAN_specific_resistance_fOhm_m2": 8.16, "r²SCAN_rigid_work_of_separation_J_m2": 3.81, "r²SCAN_relaxed_work_of_separation_J_m2": 3.4, "notes": ["The film is partly ordered.", "The cut leaves the film whole, and tears 12 Rh from the upper lead (whose planes have 12).", "As the halves relaxed, 25 of the film's 102 atoms moved by over 0.5 Å, and the furthest went 1.6 Å."]}, {"upper_lead's_orientation": "turned by 180° about the normal from the given form's", "r²SCAN_energy_over_the_given_form_J_m2": 1.267, "r²SCAN_specific_resistance_fOhm_m2": 5.4, "r²SCAN_rigid_work_of_separation_J_m2": 3.64, "r²SCAN_relaxed_work_of_separation_J_m2": 1.36, "notes": ["The film is partly ordered.", "The cut parts the whole film cleanly from the lower lead.", "As the halves relaxed, 14 of the film's 102 atoms moved by over 0.5 Å, and the furthest went 1.7 Å."]}], "with_copper_for_comparison": {"Cu(111) | about 15 Å of melt-quenched TiN | Cu(111)": {"specific_resistance_fOhm_m2": {"r²SCAN": 4.85, "PBEsol": 4.56, "LAK": 5.03}, "rigid_work_of_separation_J_m2": {"r²SCAN": 2.39, "PBEsol": 2.61, "RPBE": 1.78}, "notes": ["The cut parts the whole film cleanly from the lower lead."]}}, "bonds_and_charges_in_r²SCAN": {"TiN": {"its_atoms": {"N": {"atoms": 51, "mean_bader_charge_e": -1.63, "mean_hirshfeld_moment_muB": 0.0}, "Ti": {"atoms": 51, "mean_bader_charge_e": 1.79, "mean_hirshfeld_moment_muB": 0.0}}, "their_neighbours": {"N-N": {"shortest_A": 1.36, "within_1.7_A": {"for_each_atom": 0.0, "mean_A": 1.36}}, "N-Ti": {"shortest_A": 1.86, "within_2.59_A": {"for_each_atom": 4.6, "mean_A": 2.09}}, "N-Rh": {"shortest_A": 1.99, "within_2.56_A": {"for_each_atom": 0.1, "mean_A": 2.07}}, "Ti-N": {"shortest_A": 1.86, "within_2.59_A": {"for_each_atom": 4.6, "mean_A": 2.09}}, "Ti-Ti": {"shortest_A": 2.64, "within_3.48_A": {"for_each_atom": 7.9, "mean_A": 3.04}}, "Ti-Rh": {"shortest_A": 2.27, "within_3.44_A": {"for_each_atom": 1.1, "mean_A": 2.82}}}, "the_leads'_atoms_that_it_touches_beyond_that_range": {"Rh": {"atoms": 24, "mean_bader_charge_e": -0.33, "mean_hirshfeld_moment_muB": -0.01}}}, "the leads' deeper relaxed planes": {"lower Rh": {"Rh": {"atoms": 24, "mean_bader_charge_e": 0.0, "mean_hirshfeld_moment_muB": -0.07}}, "upper Rh": {"Rh": {"atoms": 24, "mean_bader_charge_e": 0.0, "mean_hirshfeld_moment_muB": -0.07}}}, "net_bader_charge_e_per_nm2": {"lower Rh": -6.4, "TiN": 10.8, "upper Rh": -4.4}}, "notes": ["The film is partly ordered: in its most ordered slice of 16 heavy atoms, the strongest Bragg peak off the normal has 0.87 of a lattice's amplitude, against 0.71 for random places.", "Of its 51 N atoms, the lower lead bonds to 1 and the upper to 2.", "As the halves relaxed, none of the film's 102 atoms moved by over 0.5 Å, and the furthest went 0.2 Å.", "r²SCAN found moments of up to 0.4 μB in the stack, 0.6 μB in the lower half, 0.4 μB in the upper half, 0.6 μB in the rigid lower half and 0.5 μB in the rigid upper half, counting the slab's far faces. The other methods' single points lost them, so those moments may be an artefact of r²SCAN.", "The stack has 1 N-N bond."], "structure": {"about": "The relaxed slab. Its first 24 atoms and its next 24 are perfect crystal, which the lower and the upper lead continue.", "cell_A": [[9.31, 0.0, 0.0], [-4.655, 8.0626, 0.0], [0.0, 0.0, 49.0]], "atoms_A": [["Rh", -3.103, 5.375, 8.694], ["Rh", 1.552, 0.0, 8.694], ["Rh", 1.552, 2.688, 8.694], ["Rh", 1.552, 5.375, 8.694], ["Rh", 6.207, 0.0, 8.694], ["Rh", 6.207, 2.688, 8.694], ["Rh", -0.776, 4.031, 8.694], ["Rh", -0.776, 6.719, 8.694], ["Rh", 3.879, 1.344, 8.694], ["Rh", 3.879, 4.031, 8.694], ["Rh", 3.879, 6.719, 8.694], ["Rh", -0.776, 1.344, 8.694], ["Rh", -3.879, 6.719, 6.5], ["Rh", 0.776, 1.344, 6.5], ["Rh", 0.776, 4.031, 6.5], ["Rh", 0.776, 6.719, 6.5], ["Rh", 5.431, 1.344, 6.5], ["Rh", 5.431, 4.031, 6.5], ["Rh", -1.552, 5.375, 6.5], ["Rh", 3.103, 0.0, 6.5], ["Rh", 3.103, 2.688, 6.5], ["Rh", 3.103, 5.375, 6.5], ["Rh", 7.758, 0.0, 6.5], ["Rh", -1.552, 2.688, 6.5], ["Rh", 4.837, 5.411, 39.532], ["Rh", 0.182, 0.036, 39.532], ["Rh", 0.182, 2.723, 39.532], ["Rh", 0.182, 5.411, 39.532], ["Rh", 4.837, 0.036, 39.532], ["Rh", 4.837, 2.723, 39.532], ["Rh", -2.145, 4.067, 39.532], ["Rh", -2.145, 6.755, 39.532], ["Rh", 2.51, 1.38, 39.532], ["Rh", 2.51, 4.067, 39.532], ["Rh", 2.51, 6.755, 39.532], ["Rh", 7.165, 1.38, 39.532], ["Rh", 5.613, 4.067, 41.726], ["Rh", -3.697, 6.755, 41.726], ["Rh", 0.958, 1.38, 41.726], ["Rh", 0.958, 4.067, 41.726], ["Rh", 0.958, 6.755, 41.726], ["Rh", 5.613, 1.38, 41.726], ["Rh", -1.37, 2.723, 41.726], ["Rh", -1.37, 5.411, 41.726], ["Rh", 3.285, 0.036, 41.726], ["Rh", 3.285, 2.723, 41.726], ["Rh", 3.285, 5.411, 41.726], ["Rh", 7.94, 0.036, 41.726], ["Rh", 8.516, 1.341, 15.427], ["Rh", -0.718, 3.978, 15.254], ["Rh", -0.76, 6.724, 15.282], ["Rh", 3.919, 1.3, 15.25], ["Rh", 3.817, 4.006, 15.214], ["Rh", 3.883, 6.71, 15.287], ["Rh", 1.571, 0.073, 15.642], ["Rh", 1.542, 2.685, 15.27], ["Rh", 1.555, 5.398, 15.849], ["Rh", 6.221, -0.001, 15.228], ["Rh", 6.189, 2.72, 15.135], ["Rh", -3.099, 5.407, 15.342], ["Rh", -1.541, 2.676, 13.033], ["Rh", -1.554, 5.354, 13.052], ["Rh", -1.574, 8.054, 13.079], ["Rh", 3.091, 2.663, 13.013], ["Rh", 3.077, 5.382, 13.07], ["Rh", 3.122, 8.051, 13.031], ["Rh", 0.769, 1.339, 13.103], ["Rh", 0.796, 4.054, 13.069], ["Rh", 0.78, 6.703, 13.074], ["Rh", 5.44, 1.337, 13.009], ["Rh", 5.406, 4.072, 13.032], ["Rh", -3.857, 6.739, 13.113], ["Rh", -2.324, 4.032, 10.853], ["Rh", -2.323, 6.719, 10.871], ["Rh", 2.322, 1.338, 10.855], ["Rh", 2.326, 4.033, 10.856], ["Rh", 2.326, 6.718, 10.859], ["Rh", 6.989, 1.339, 10.846], ["Rh", 0.006, 2.686, 10.859], ["Rh", 0.005, 5.377, 10.869], ["Rh", 4.652, -0.003, 10.855], ["Rh", 4.654, 2.694, 10.853], ["Rh", 4.653, 5.389, 10.859], ["Rh", 0.01, 0.0, 10.873], ["Rh", 7.211, 1.37, 32.923], ["Rh", -2.126, 4.083, 32.886], ["Rh", -2.11, 6.768, 33.015], ["Rh", 2.445, 1.392, 32.844], ["Rh", 2.487, 4.07, 32.988], ["Rh", 2.488, 6.758, 32.994], ["Rh", -4.488, 8.043, 33.079], ["Rh", 0.214, 2.728, 32.777], ["Rh", 0.165, 5.387, 32.786], ["Rh", 4.86, -0.006, 32.878], ["Rh", 4.742, 2.677, 32.756], ["Rh", 4.785, 5.398, 32.999], ["Rh", 7.923, 0.07, 35.195], ["Rh", -1.352, 2.731, 35.187], ["Rh", -1.367, 5.39, 35.141], ["Rh", 3.296, 0.066, 35.188], ["Rh", 3.296, 2.719, 35.112], ["Rh", 3.276, 5.424, 35.207], ["Rh", -3.669, 6.734, 35.214], ["Rh", 0.958, 1.374, 35.195], ["Rh", 0.952, 4.068, 35.135], ["Rh", 0.946, 6.74, 35.155], ["Rh", 5.607, 1.379, 35.147], ["Rh", 5.598, 4.052, 35.165], ["Rh", 4.065, 6.751, 37.384], ["Rh", -0.597, 1.384, 37.374], ["Rh", -0.586, 4.076, 37.354], ["Rh", -0.583, 6.762, 37.361], ["Rh", 4.063, 1.394, 37.355], ["Rh", 4.056, 4.067, 37.36], ["Rh", -2.916, 5.402, 37.369], ["Rh", 1.742, 0.04, 37.376], ["Rh", 1.726, 2.728, 37.362], ["Rh", 1.73, 5.412, 37.375], ["Rh", 6.384, 0.038, 37.365], ["Rh", 6.389, 2.724, 37.362], ["N", 2.9, 2.998, 23.969], ["Ti", -2.663, 5.764, 21.781], ["N", -1.047, 2.905, 27.031], ["Ti", -0.058, 6.187, 23.77], ["Ti", -0.683, 3.662, 30.631], ["Ti", 1.238, 5.873, 21.233], ["Ti", -1.123, 4.655, 25.955], ["Ti", -1.146, 6.573, 28.732], ["N", 3.399, 2.027, 29.333], ["N", 3.398, 0.511, 18.623], ["N", 0.307, 2.128, 29.424], ["Ti", -0.911, 6.987, 19.961], ["N", 5.575, 1.879, 23.253], ["N", 6.478, 2.517, 20.524], ["Ti", 2.291, 4.808, 24.842], ["N", 1.426, 6.744, 25.068], ["Ti", 5.614, 0.707, 24.961], ["N", 3.236, 5.98, 18.636], ["Ti", 0.201, 0.743, 30.885], ["Ti", 2.041, 2.258, 20.318], ["N", -0.857, 8.01, 24.188], ["N", 3.357, 4.99, 30.422], ["N", 0.879, 4.542, 29.819], ["N", 6.296, 4.869, 26.159], ["Ti", 3.49, 7.671, 25.572], ["Ti", 3.389, 3.108, 27.457], ["N", 6.284, 2.09, 28.977], ["N", -0.708, 5.713, 21.707], ["Ti", 4.787, 3.519, 24.655], ["Ti", 1.649, 4.922, 18.138], ["Ti", 6.137, 4.349, 19.368], ["N", -2.861, 6.58, 19.93], ["Ti", 6.65, 3.815, 28.002], ["Ti", 7.906, 1.073, 28.154], ["N", 6.088, 4.45, 23.358], ["N", 1.731, 2.928, 18.358], ["Ti", 3.154, 7.672, 17.485], ["N", -1.541, 7.89, 27.372], ["N", 3.34, 7.495, 21.6], ["Ti", 3.87, 5.91, 22.64], ["N", 6.525, 0.311, 26.941], ["N", 4.589, 5.199, 30.949], ["N", 4.068, 5.717, 24.74], ["N", 4.856, 3.148, 18.263], ["N", 0.857, 0.221, 25.041], ["Ti", 3.385, 0.424, 30.834], ["Ti", 0.097, 2.127, 17.662], ["Ti", 7.501, 2.926, 23.663], ["Ti", 4.474, 5.414, 26.773], ["N", -1.374, 3.355, 18.485], ["Ti", 5.263, 3.379, 21.804], ["N", 1.625, 1.45, 22.067], ["N", 1.855, 5.326, 22.926], ["Ti", 6.677, 0.909, 21.685], ["N", 6.268, 0.605, 18.216], ["Ti", 3.46, 1.504, 22.881], ["Ti", 0.133, 2.081, 25.593], ["Ti", -2.86, 5.851, 30.969], ["N", -1.963, 4.788, 29.513], ["Ti", 4.876, 3.292, 30.035], ["Ti", 0.118, 0.642, 23.028], ["Ti", 1.416, 6.407, 26.999], ["Ti", -1.192, 4.985, 17.355], ["N", 0.01, 3.94, 24.463], ["N", 3.759, 2.384, 21.015], ["Ti", 1.876, 1.011, 28.547], ["N", 4.76, 4.385, 28.365], ["Ti", -0.979, 3.567, 20.625], ["N", 0.037, 0.341, 18.599], ["Ti", 1.127, 3.348, 22.817], ["Ti", 2.777, 0.82, 25.802], ["Ti", 1.557, 6.114, 30.728], ["Ti", 0.182, 7.622, 17.374], ["Ti", 6.513, 2.305, 17.341], ["N", 0.091, 5.99, 18.658], ["N", 0.6, 7.936, 20.882], ["Ti", -3.328, 6.355, 24.557], ["N", 2.379, 4.761, 26.989], ["N", -0.803, 2.389, 22.176], ["N", 4.508, 2.008, 26.192], ["N", 3.195, 7.882, 29.98], ["Ti", 0.666, 3.672, 27.979], ["N", 1.654, 2.166, 26.877], ["N", -3.656, 6.997, 22.774], ["Ti", 4.356, 6.529, 29.271], ["N", 6.363, 2.728, 31.605], ["Ti", 4.95, 0.909, 27.985], ["N", 7.799, 1.215, 24.559], ["Ti", 4.427, 6.802, 19.994], ["Ti", 4.437, 4.913, 17.326], ["Ti", 6.329, 0.892, 30.61], ["Ti", 3.246, 2.187, 17.377], ["N", 4.198, 7.225, 27.46], ["N", -0.198, 5.48, 27.386], ["N", -3.049, 5.547, 17.516], ["N", 0.322, 7.565, 29.628], ["N", 1.119, 3.897, 20.778], ["Ti", -2.933, 7.544, 17.953], ["Ti", 2.103, 3.193, 30.621], ["N", 4.679, 5.064, 21.011], ["N", -3.038, 7.49, 29.835], ["Ti", 4.957, 1.495, 19.605]]}, "run_times": ["r²SCAN relaxation of a bulk crystal, in our DFT code (1 atoms): 6 s on 8 vCPUs (AMD EPYC).", "r²SCAN relaxation of the bulk crystals on their common plane lattice, in our DFT code (1 atoms): 7 s on 8 vCPUs (AMD EPYC).", "melting and quenching of the film with the learned potentials PET-MAD-XS and PET-MAD (222 atoms): 2,233 s on 16 vCPUs (AMD EPYC).", "r²SCAN relaxation of the stack, in our DFT code, 3 runs (222 atoms): 69 to 81 s each on one H200.", "r²SCAN single point, in our DFT code, 31 runs (48 to 222 atoms): 51 to 477 s each on one H200.", "search for the weakest rigid cut with the learned potentials PET-MAD-XS and PET-MAD, 3 runs (222 atoms): 170 to 268 s each on 16 vCPUs (AMD EPYC, Intel Xeon).", "r²SCAN relaxation of one of the parted halves, in our DFT code, 8 runs (48 to 174 atoms): 9 to 74 s each on one H200.", "PBEsol relaxation of a bulk crystal, in our DFT code (1 atoms): 5 s on 8 vCPUs (AMD EPYC).", "PBEsol single point, in our DFT code, 9 runs (48 to 222 atoms): 14 to 109 s each on one H200.", "RPBE relaxation of a bulk crystal, in our DFT code (1 atoms): 5 s on 8 vCPUs (AMD EPYC).", "RPBE single point, in our DFT code, 9 runs (48 to 222 atoms): 16 to 96 s each on one H200.", "r²SCAN transmission in our DFT code, 3 runs (342 atoms): 186 to 203 s each on one H200.", "PBEsol transmission in our DFT code (342 atoms): 180 s on one H200.", "LAK transmission in our DFT code (342 atoms): 207 s on one H200."]}